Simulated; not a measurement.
{"formula": "Ba5NbTa3O15", "space_group": "P-3m1", "property": "random alloy", "of": {"alloy": "Ba5(Nb1-xTax)4O15", "x": 0.75}, "method": {"name": "r²SCAN on a special quasirandom cell of 96 atoms, at 0 K and without the entropy of mixing; the gap is HSE06's without spin–orbit coupling, self-consistent on one k-point, plus what a dense mesh adds in the end members, and with degenerate band edges averaged", "program": "The DFT code, and icet 4.0 for the arrangement"}, "notes": ["In our tests two codes' mixing energies differed by up to 1.3 meV per atom, which here would be 0.04 eV in the interaction parameter.", "The cell holds only 4 Nb atoms, so it is a rough stand-in for a random alloy, above all for the bowing.", "The distances are means over each shared site's 3 or 6 nearest atoms.", "Nb is spread evenly over 2 kinds of site, though real atoms may prefer one.", "The formation energy is relative to bcc Ba, bcc Ta, bcc Nb and O₂ molecules."], "structure": {"cell": {"a": 5.803, "c": 11.842}, "sites": [["Ba", "1a", 0, 0, 0], ["Ba", "2d", "1/3", "2/3", 0.2106], ["Ba", "2d", "1/3", "2/3", 0.5686], [{"Nb": 0.25, "Ta": 0.75}, "2c", 0, 0, 0.3145], [{"Nb": 0.25, "Ta": 0.75}, "2d", "1/3", "2/3", 0.8958], ["O", "3e", 0.5, 0, 0], ["O", "6i", 0.1634, 0.8366, 0.3862], ["O", "6i", 0.1691, 0.8309, 0.809]], "relaxed_in": "r²SCAN", "starting_structure": "one between the relaxed Ba5Nb4O15 and Ba5Ta4O15, both begun in the structure of Ba5Nb4O15, which is a measured one from the Crystallography Open Database"}, "values": {"band_gap_eV": 4.33, "band_gap_with_spin_orbit_eV": 4.28, "gap_type": "indirect", "valence_top_at": "A", "conduction_bottom_at": "Γ", "least_direct_gap_eV": 4.38, "bowing_at_this_x_eV": 0.64, "bowing_with_spin_orbit_eV": 0.42, "end_members_gaps_in_this_structure_eV": {"Ba5Nb4O15": 4.14, "Ba5Ta4O15": 4.55}, "mixing_energy_meV_per_atom": -0.3, "interaction_parameter_eV_per_shared_site": -0.008, "formation_energy_eV_per_atom": -3.289, "density_g_per_cm3": 7.51, "volume_Å3_per_atom": 14.39, "volume_above_vegards_law_percent": 0.0, "mean_nearest_neighbour_distances_Å": {"Nb–O": 1.96, "Ta–O": 1.96}}, "ground_state": {"method": "r²SCAN", "program": "dft", "energy_above_hull_meV_per_atom": 4}, "notes_on_the_results": {"notes": ["The gap with spin–orbit coupling is HSE06's, less the 0.05 eV that the coupling takes from r²SCAN's gap in this cell.", "Among measured and predicted phases the hull is of Ba5Ta4O15 (P-3m1) and Ba5Ta2Nb2O15 (P-3m1), and lies 4 meV per atom below the end members in this structure, from which the mixing energy is taken.", "The structure is the supercell's average, in Ba5Nb4O15's symmetry, and the atoms lie up to 0.03 Å from its sites. A learned potential took the relaxation's first steps, and DFT finished it."], "on_the_method": {"known_error": "In our tests on 35 oxides of early transition metals to which it gave over 4 eV, HSE06's gap was always wider than the measured one, mostly an edge of absorption, by 1.0 eV on average."}}, "run_times": {"this_property": ["r²SCAN single point, 2 runs (24 atoms): 16 s (36 k-points, spin-polarised) and 17 s (196 k-points) on 4 vCPUs (Intel Xeon 6975P-C).", "r²SCAN relaxation (24 atoms, 36 k-points, 5 steps): 10 s on 4 vCPUs (AMD EPYC 9R45).", "r²SCAN single point with band energies, 2 runs (24 atoms, 36 k-points): 9 s (bands at 46 k-points) and 9 s (bands at 24 k-points) on 16 vCPUs.", "The learned potential PET-MAD, first guess at the structure, which DFT may not use (24 atoms): 16 s on 4 vCPUs (AMD EPYC).", "r²SCAN single point, 3 runs (24 atoms): from 16 s (32 k-points) to 22 s (36 k-points, spin-polarised) on 4 vCPUs (AMD EPYC), summing to 55 s.", "r²SCAN single point (24 atoms, 196 k-points): 9 s on 16 vCPUs (AMD EPYC).", "r²SCAN relaxation, 2 runs: 7 s (24 atoms, 36 k-points, 5 steps) and 68 s (96 atoms, 2×2×2 k-mesh, 7 steps) on 16 vCPUs (AMD EPYC).", "r²SCAN single point with band energies, 2 runs: 11 s (24 atoms, 36 k-points, bands at 46 k-points) and 17 s (96 atoms, 1 k-point, bands at 2 k-points) on 16 vCPUs (AMD EPYC).", "r²SCAN single point with band energies, 3 runs (24 atoms): from 8 s (4 k-points, bands at 2 k-points) to 15 s (36 k-points, bands at 9 k-points) on 4 vCPUs (AMD EPYC), summing to 32 s.", "The learned potential PET-MAD, relaxations of the shaken end members, with the choice of their supercell (96 atoms): 85 s on 4 vCPUs (AMD EPYC).", "HSE06 single point with band energies, 4 runs (24 atoms, bands at 2 k-points): from 35 s to 38 s (both of those: 36 k-points) on 16 vCPUs (AMD EPYC), summing to 2.5 min.", "icet and the learned potential PET-MAD, search for a special quasirandom structure, and its relaxation to start DFT from (96 atoms): 34 s on 4 vCPUs (Intel Xeon).", "r²SCAN+SOC single point with band energies, 2 runs (24 atoms, 4 k-points, bands at 2 k-points): 17 to 18 s each on 4 vCPUs (AMD EPYC).", "r²SCAN+SOC single point with band energies (96 atoms, 1 k-point, bands at 2 k-points): 54 s on 16 vCPUs (AMD EPYC).", "HSE06 single point with unfolded bands (96 atoms, 1 k-point, bands at 2 k-points): 14 min on 16 vCPUs (AMD EPYC).", "Together these used 5.4 vCPU-hours.", "Its runs, timed or not, include those on its pure end members."]}}